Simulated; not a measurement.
{"material": "amorphous Y₀.₇P₀.₃O₁.₈ on GaN", "family": "amorphous insulators on GaN and silicon carbide", "design": {"channel": "GaN", "host": "Y", "guest": "P", "share": 0.3, "nitrogen": 0}, "what": "one cell of amorphous Y₀.₇P₀.₃O₁.₈", "formula": "Y25O65P11", "method": "Quenched from the melt with the learned potential PET-MAD, which also gave the vibrations, and relaxed with its cell in r²SCAN (our DFT code). The gap with vibrations is from one snapshot, so its difference from the gap at rest is noisy. A gap is at Γ. It passes over one filled level for every 20 anions, and up to as many empty ones that are spread over fewer than ten atoms. The optical permittivity is from r²SCAN in VASP.", "check_against_measurements": {"summary": "Barriers for holes were compared with 18 photoemission values from three groups, mostly of simple oxides on GaN. A change of insulator within one group's values was 0.63 eV off, against 1.03 eV for predicting no change, but among the metal oxides alone it was hardly better than predicting no change. Barriers for electrons failed the same check (1.6 eV off, no better than no change), and oxynitrides, the interface's own dipole and the other properties are unchecked.", "properties": {"barrier for holes": {"bar": "missed, with an error in a change of 0.63 eV, where 0.5 was allowed and predicting no change gives 1.03", "least_change_taken_as_resolved": "0.65 eV"}}, "failed": {"barrier for electrons": "an error in a change of 1.63 eV, against a bar of 0.50 and 1.60 for predicting no change"}}, "known_limit": "Against 12 measured cases on GaN and SiC, ten of this method's conduction edges were within about 0.8 eV, as often high as low. MgO's was about 3 eV too low, and that of an oxide of Al and Ti 1.5 eV too high. So a change in the barrier for electrons between insulators was no better than predicting none.", "caveats": ["By our own rule, a cell is partly crystallised if its cations' strongest Bragg peak is over half a perfect crystal's. Glassy ones have 0.15 to 0.4 of it, and some lie between.", "The hybrid's gaps of these glasses can miss those of real films by about 2 eV either way. Silica's is 9.9 eV against a measured 8.9 (Afanas'ev and Stesmans, 2000), and MgO's barriers on GaN are 2.3 eV for holes and 0.1 for electrons, against a measured 1.2 and 2.8 (Supardan and colleagues, 2019)."], "quench_ps": 13.8, "partly_crystallised": false, "density_g_cm3": 4.199, "optical_permittivity_zz": 3.189, "gap_ev": {"r2scan": 5.058, "hse06": 6.1, "dielectric_dependent_pbe0": 7.441, "dielectric_dependent_pbe0_with_vibrations": 7.315}, "cations": {"P": {"anions_around": 4.0, "median_bond_angstrom": 1.539}, "Y": {"anions_around": 6.56, "median_bond_angstrom": 2.323}}, "largest_force_left_ev_angstrom": 0.05, "structure_from_learned_potential": {"lattice_angstrom": [[11.268, 0.0, 0.0], [0.0, 11.268, 0.0], [0.0, 0.0, 11.268]], "sites_fractional": [["P", 0.7077, 0.0274, 0.7866], ["Y", 0.4905, 0.8323, 0.3537], ["Y", 0.8565, 0.9618, 0.0692], ["O", 0.4933, 0.2704, 0.5351], ["Y", 0.116, 0.3753, 0.3713], ["O", 0.2713, 0.2912, 0.3074], ["O", 0.2465, 0.9384, 0.6105], ["Y", 0.3511, 0.3382, 0.6712], ["O", 0.256, 0.873, 0.0519], ["O", 0.506, 0.2385, 0.2655], ["O", 0.9974, 0.2729, 0.2085], ["P", 0.1305, 0.8695, 0.0009], ["O", 0.278, 0.5434, 0.379], ["O", 0.9944, 0.7092, 0.7072], ["O", 0.3287, 0.0834, 0.4613], ["Y", 0.681, 0.3053, 0.5979], ["O", 0.584, 0.4901, 0.9547], ["Y", 0.6715, 0.5552, 0.2796], ["P", 0.6838, 0.7692, 0.0381], ["P", 0.0507, 0.5588, 0.1829], ["O", 0.4707, 0.0909, 0.9932], ["Y", 0.4574, 0.6176, 0.8617], ["O", 0.7236, 0.1362, 0.7086], ["O", 0.9782, 0.5371, 0.5649], ["O", 0.9644, 0.2867, 0.4546], ["O", 0.2015, 0.2678, 0.7806], ["O", 0.5325, 0.9422, 0.5281], ["Y", 0.2252, 0.4041, 0.9474], ["P", 0.8026, 0.9736, 0.3306], ["O", 0.7639, 0.0518, 0.9072], ["Y", 0.3321, 0.1677, 0.1798], ["Y", 0.5526, 0.3468, 0.1014], ["P", 0.4623, 0.1034, 0.8588], ["O", 0.3455, 0.76, 0.8024], ["O", 0.7209, 0.3889, 0.1956], ["O", 0.8046, 0.6748, 0.5979], ["P", 0.9426, 0.6653, 0.5866], ["P", 0.2181, 0.0161, 0.4985], ["O", 0.1021, 0.7503, 0.9371], ["Y", 0.046, 0.8203, 0.3179], ["O", 0.9659, 0.5854, 0.0826], ["O", 0.9842, 0.5142, 0.2927], ["Y", 0.7043, 0.8472, 0.5496], ["O", 0.0356, 0.3107, 0.9843], ["O", 0.6726, 0.9459, 0.3565], ["O", 0.752, 0.9179, 0.726], ["O", 0.8714, 0.3145, 0.6854], ["Y", 0.9344, 0.6364, 0.9011], ["Y", 0.1903, 0.6572, 0.7717], ["O", 0.8028, 0.7851, 0.9686], ["O", 0.8662, 0.9752, 0.4525], ["O", 0.9334, 0.1364, 0.0441], ["O", 0.3677, 0.7321, 0.4665], ["O", 0.4226, 0.5267, 0.5405], ["Y", 0.8231, 0.283, 0.3152], ["O", 0.566, 0.7398, 0.6735], ["O", 0.6643, 0.8918, 0.0996], ["Y", 0.3248, 0.5987, 0.178], ["Y", 0.8775, 0.2265, 0.8641], ["O", 0.4772, 0.2238, 0.8052], ["O", 0.3575, 0.0335, 0.8086], ["O", 0.3231, 0.5777, 0.9935], ["O", 0.1181, 0.0973, 0.5487], ["O", 0.6159, 0.4523, 0.7389], ["O", 0.4397, 0.7484, 0.1936], ["O", 0.701, 0.3156, 0.9049], ["O", 0.6803, 0.4442, 0.4535], ["Y", 0.1605, 0.0761, 0.7586], ["O", 0.7876, 0.5183, 0.8619], ["P", 0.318, 0.6085, 0.4945], ["P", 0.0341, 0.2203, 0.0885], ["O", 0.0752, 0.5083, 0.8308], ["Y", 0.4222, 0.3784, 0.3815], ["O", 0.4426, 0.9954, 0.2442], ["Y", 0.9154, 0.14, 0.5676], ["O", 0.6985, 0.669, 0.1256], ["O", 0.5665, 0.0107, 0.8066], ["O", 0.2057, 0.3682, 0.5479], ["Y", 0.6195, 0.5875, 0.5763], ["O", 0.1704, 0.9416, 0.3945], ["O", 0.1524, 0.4716, 0.1498], ["Y", 0.4269, 0.8777, 0.6792], ["O", 0.6305, 0.7043, 0.418], ["O", 0.5722, 0.7569, 0.9598], ["O", 0.8625, 0.8719, 0.2593], ["O", 0.2185, 0.6231, 0.5823], ["O", 0.9766, 0.1128, 0.7488], ["O", 0.3656, 0.3138, 0.0548], ["O", 0.7273, 0.1823, 0.4601], ["P", 0.6762, 0.4432, 0.8655], ["O", 0.4913, 0.4913, 0.2318], ["O", 0.1087, 0.9678, 0.9108], ["Y", 0.0535, 0.3913, 0.6683], ["O", 0.152, 0.1562, 0.0988], ["O", 0.9805, 0.7458, 0.4834], ["O", 0.8164, 0.0822, 0.2498], ["Y", 0.5327, 0.1092, 0.4141], ["O", 0.1234, 0.6735, 0.2191], ["O", 0.3269, 0.4916, 0.7815], ["Y", 0.4498, 0.8969, 0.0753], ["O", 0.039, 0.8845, 0.1049]]}, "structure_after_r2scan": {"lattice_angstrom": [[11.111, 0.046, -0.139], [0.046, 11.668, -0.11], [-0.139, -0.11, 10.995]], "sites_fractional": [["P", 0.7056, 0.0353, 0.7852], ["Y", 0.4919, 0.8296, 0.347], ["Y", 0.8676, 0.9617, 0.062], ["O", 0.4897, 0.2702, 0.5357], ["Y", 0.1209, 0.3653, 0.3679], ["O", 0.2829, 0.2817, 0.3111], ["O", 0.2494, 0.9425, 0.6246], ["Y", 0.3451, 0.3342, 0.6728], ["O", 0.2574, 0.8903, 0.0354], ["O", 0.5192, 0.2371, 0.2606], ["O", 0.0085, 0.265, 0.2128], ["P", 0.1271, 0.8677, 0.9986], ["O", 0.2727, 0.516, 0.3718], ["O", 0.999, 0.7112, 0.7085], ["O", 0.3263, 0.0832, 0.4741], ["Y", 0.6774, 0.311, 0.5952], ["O", 0.5907, 0.4989, 0.9643], ["Y", 0.6827, 0.5528, 0.2731], ["P", 0.6882, 0.7739, 0.0358], ["P", 0.0536, 0.5572, 0.1892], ["O", 0.4899, 0.1055, 0.0039], ["Y", 0.4537, 0.6147, 0.8732], ["O", 0.7145, 0.142, 0.7101], ["O", 0.9739, 0.5396, 0.5694], ["O", 0.9622, 0.2849, 0.4575], ["O", 0.1959, 0.269, 0.7847], ["O", 0.5262, 0.9356, 0.5248], ["Y", 0.2217, 0.4088, 0.95], ["P", 0.8051, 0.9718, 0.3292], ["O", 0.762, 0.0587, 0.9105], ["Y", 0.341, 0.1705, 0.1718], ["Y", 0.5577, 0.3435, 0.0938], ["P", 0.4626, 0.1059, 0.8676], ["O", 0.3481, 0.7536, 0.7982], ["O", 0.7295, 0.3869, 0.1928], ["O", 0.7996, 0.6722, 0.613], ["P", 0.9372, 0.6636, 0.59], ["P", 0.2175, 0.016, 0.5105], ["O", 0.1085, 0.748, 0.9379], ["Y", 0.0472, 0.8169, 0.3241], ["O", 0.9652, 0.5897, 0.0885], ["O", 0.989, 0.5075, 0.2966], ["Y", 0.7064, 0.8412, 0.5483], ["O", 0.0282, 0.3122, 0.9857], ["O", 0.6748, 0.9441, 0.3576], ["O", 0.7517, 0.9302, 0.7216], ["O", 0.8627, 0.3148, 0.6883], ["Y", 0.9373, 0.6369, 0.9021], ["Y", 0.1922, 0.6508, 0.7638], ["O", 0.8085, 0.7849, 0.9664], ["O", 0.8733, 0.9782, 0.4532], ["O", 0.9336, 0.1382, 0.0452], ["O", 0.3597, 0.7054, 0.4112], ["O", 0.423, 0.5311, 0.5351], ["Y", 0.8223, 0.2703, 0.3098], ["O", 0.5689, 0.7482, 0.6628], ["O", 0.6698, 0.8953, 0.0943], ["Y", 0.3309, 0.6053, 0.1876], ["Y", 0.8677, 0.2314, 0.8686], ["O", 0.4675, 0.2163, 0.8026], ["O", 0.3541, 0.03, 0.8374], ["O", 0.3196, 0.5777, 0.9984], ["O", 0.1159, 0.0949, 0.5609], ["O", 0.6137, 0.46, 0.741], ["O", 0.4392, 0.7573, 0.1748], ["O", 0.6896, 0.3218, 0.9066], ["O", 0.665, 0.4446, 0.4514], ["Y", 0.1541, 0.0808, 0.7754], ["O", 0.7962, 0.509, 0.8687], ["P", 0.315, 0.5989, 0.4764], ["P", 0.0373, 0.2198, 0.0851], ["O", 0.0748, 0.5108, 0.8305], ["Y", 0.4395, 0.3777, 0.376], ["O", 0.4433, 0.9971, 0.2441], ["Y", 0.9113, 0.1412, 0.5686], ["O", 0.7004, 0.6795, 0.1274], ["O", 0.5635, 0.0146, 0.8072], ["O", 0.1967, 0.3716, 0.5534], ["Y", 0.6157, 0.5913, 0.575], ["O", 0.1687, 0.9395, 0.4052], ["O", 0.1546, 0.4738, 0.1477], ["Y", 0.4325, 0.8797, 0.692], ["O", 0.634, 0.7017, 0.4123], ["O", 0.5761, 0.7609, 0.9508], ["O", 0.8652, 0.873, 0.2563], ["O", 0.2208, 0.6339, 0.5655], ["O", 0.9705, 0.1199, 0.7557], ["O", 0.3674, 0.3168, 0.0508], ["O", 0.7257, 0.1832, 0.4596], ["P", 0.6771, 0.4481, 0.87], ["O", 0.4989, 0.4931, 0.2263], ["O", 0.0748, 0.9579, 0.9118], ["Y", 0.0434, 0.3899, 0.6689], ["O", 0.1585, 0.1591, 0.0813], ["O", 0.9606, 0.7404, 0.4813], ["O", 0.8164, 0.0759, 0.247], ["Y", 0.5275, 0.1041, 0.4158], ["O", 0.1263, 0.6674, 0.2328], ["O", 0.3268, 0.4901, 0.7804], ["Y", 0.4523, 0.9042, 0.0665], ["O", 0.0472, 0.8766, 0.1143]]}, "run_times": ["r²SCAN and HSE06 on the channel's crystal in our DFT code (4 atoms): 11 s on 16 vCPUs (Intel Xeon).", "melt, quench and vibrations of the glass with PET-MAD, 6 runs (101 atoms): 1,452 to 2,289 s each on 4 vCPUs (AMD EPYC).", "r²SCAN relaxation of the glass in our DFT code, 6 runs (101 atoms): 129 to 437 s each on 16 vCPUs (AMD EPYC).", "levels of the glass in our DFT code, once with HSE06 and twice with dielectric-dependent PBE0, 6 runs (101 atoms): 184 to 382 s each on 16 vCPUs (AMD EPYC).", "melt and quench of the insulator on the channel with PET-MAD, 10 runs (289 atoms): 930 to 1,934 s each on 16 vCPUs (AMD EPYC, Intel Xeon).", "r²SCAN relaxation of the stack in our DFT code, 10 runs (379 atoms): 433 to 1,016 s each on 16 vCPUs (AMD EPYC, Intel Xeon)."]}